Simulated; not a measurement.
{"formula": "PbZnF6", "space_group": "R-3", "property": "infrared spectrum", "method": {"name": "r²SCAN, from the harmonic vibrations at Γ and the Born charges", "program": "dft", "known_error": "In our tests of r²SCAN on 200 measured infrared and Raman lines of 41 crystals, half of the frequencies were within 1.6% and nine in ten within 7%, soft ones worst, but no intensity was compared with a measurement."}, "notes": ["By symmetry, the optical modes are 3Ag + 3Eg, seen in Raman spectra alone; and 4Au + 4Eu, seen in infrared spectra alone.", "Only a few kinds of bond are examined in naming a mode's motion, so it may also stretch others.", "The lines are at their harmonic, transverse frequencies. Stability away from Γ wasn't calculated. Intensities are areas, averaged over directions and for a mole of the formula as it's written. A relative one has the largest as 100, and is null where symmetry forbids the line. Brackets give the direction of the field that is absorbed. Only the main shares of the kinetic energy are given.", "The values leave out spin–orbit coupling.", "The remaining notes are on the crystal's structure and ground state.", "The gap of a halide in r²SCAN is typically 25 to 35% too narrow, by our tests."], "structure": {"cell": {"a": 5.173, "c": 14.321}, "sites": [["Pb", "3a", 0, 0, 0], ["Zn", "3b", 0, 0, 0.5], ["F", "18f", 0.0073, 0.3621, 0.2488]], "relaxed_in": "r²SCAN", "starting_structure": "a measured one from the Crystallography Open Database"}, "values": {"infrared_active_lines": 8, "strongest_line_cm-1": 494, "its_intensity_km_per_mol": 613, "total_intensity_km_per_mol": 1758, "highest_polar_longitudinal_frequency_cm-1": 561, "lines": [{"frequency_cm-1": 119, "symmetry": "Eu (⊥ c)", "relative_intensity": 20, "raman_active": false, "kinetic_energy": "F 90%"}, {"frequency_cm-1": 124, "symmetry": "Eg", "relative_intensity": null, "raman_active": true, "kinetic_energy": "F 100%"}, {"frequency_cm-1": 146, "symmetry": "Eu (⊥ c)", "relative_intensity": 12, "raman_active": false, "kinetic_energy": "Zn 42%, F 37%, Pb 21%"}, {"frequency_cm-1": 147, "symmetry": "Au (∥ c)", "relative_intensity": 29, "raman_active": false, "kinetic_energy": "F 80%, Pb 18%"}, {"frequency_cm-1": 161, "symmetry": "Au (∥ c)", "relative_intensity": 5, "raman_active": false, "kinetic_energy": "F 47%, Zn 44%"}, {"frequency_cm-1": 222, "symmetry": "Ag", "relative_intensity": null, "raman_active": true, "kinetic_energy": "F 100%"}, {"frequency_cm-1": 230, "symmetry": "Ag", "relative_intensity": null, "raman_active": true, "kinetic_energy": "F 100%"}, {"frequency_cm-1": 247, "symmetry": "Eg", "relative_intensity": null, "raman_active": true, "kinetic_energy": "F 100%"}, {"frequency_cm-1": 274, "symmetry": "Eu (⊥ c)", "relative_intensity": 52, "raman_active": false, "kinetic_energy": "F 52%, Zn 36%", "motion": "stretches Zn–F"}, {"frequency_cm-1": 288, "symmetry": "Au (∥ c)", "relative_intensity": 4, "raman_active": false, "kinetic_energy": "F 53%, Zn 36%", "motion": "stretches Zn–F"}, {"frequency_cm-1": 391, "symmetry": "Eg", "relative_intensity": null, "raman_active": true, "kinetic_energy": "F 100%", "motion": "stretches Pb–F"}, {"frequency_cm-1": 488, "symmetry": "Au (∥ c)", "relative_intensity": 66, "raman_active": false, "kinetic_energy": "F 90%", "motion": "stretches Pb–F"}, {"frequency_cm-1": 494, "symmetry": "Eu (⊥ c)", "relative_intensity": 100, "raman_active": false, "kinetic_energy": "F 92%", "motion": "stretches Pb–F"}, {"frequency_cm-1": 544, "symmetry": "Ag", "relative_intensity": null, "raman_active": true, "kinetic_energy": "F 100%", "motion": "stretches Pb–F and Zn–F"}]}, "ground_state": {"method": "r²SCAN", "program": "dft", "energy_above_hull_meV_per_atom": 0, "magnetic_order": "none"}, "notes_on_the_results": {"notes": ["The Born charges, as means over directions and each element's atoms, are 3.84 for Pb, 2.51 for Zn and −1.06 for F. A line's dipole needn't follow from the mean Born charges, since their principal values run from −1.76 to −0.67 for F."]}, "run_times": {"this_property": ["r²SCAN DFPT Γ-point phonons, permittivity and Born charges with their ground state (8 atoms, 162 k-points, further k-points of its own for the field's response): 18 s on 16 vCPUs (AMD EPYC)."]}}